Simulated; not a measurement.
{"formula": "FePt2Cu3", "space_group": "Fddd", "property": "relaxed structure and formation energy", "method": {"name": "r²SCAN", "program": "dft", "known_error": "On magnetic metals in our tests, it missed measured formation enthalpies by 0.08 eV per atom and volumes by 2% on average. Its competing phases and elements may have used any of our builds. Put on one zero, their energies agreed within 0.13 meV per atom in nine of ten, but about one magnetic run in fifty ended in another state."}, "notes": ["A learned potential took the relaxation's first steps, and DFT finished it. No distortion of lower symmetry was looked for, except any that an order of spins or orbitals brings, so the crystal may be unstable against one.", "The values with spin–orbit coupling rest on a further run, with no atom moved and the spins started along c. All the others leave it out.", "The hull is built from a list of measured and predicted phases of these elements, in the same method. Most of those were relaxed by a learned potential and then loosely by DFT, which in a few left the potential's cell as it was.", "In our tests the cohesive energies of 22 transition metals missed by 0.4 eV per atom on average, and a compound carries its elements' errors in proportion.", "The states at the Fermi level are averaged over about 0.1 eV.", "A label such as Cu1 counts that element's sites, in the structure's order.", "The formation energy is relative to ferromagnetic bcc Fe, fcc Pt and fcc Cu.", "Our list of phases has no other structure of this formula, so none was compared.", "r²SCAN puts the magnetic metals Cr, Fe and Co too low in energy beside many of their compounds, so one that has been made can seem unstable, most of all where that element is among its competing phases. In our tests, the formation energies of CoSb, Co₂P, Zr₂Co, HfCo₂, FeGe, FeSi and Cr₃Si lay about 0.1 to 0.2 eV per atom above measured ones, but those of Pt's alloys with Cr or Fe (CrPt₃, FePt, FePt₃ and Fe₃Pt) lay about as far below.", "A non-collinear magnetic order, of which none was calculated, may be lower.", "r²SCAN can give a metal moments that are too large, or that the real one lacks, and can choose the wrong order."], "structure": {"origin_choice": 2, "cell": {"a": 5.276, "b": 7.551, "c": 15.705}, "sites": [["Fe", "8a", 0.125, 0.125, 0.125], ["Pt", "16g", 0.125, 0.125, 0.2972], ["Cu", "8b", 0.125, 0.125, 0.625], ["Cu", "16g", 0.125, 0.125, 0.4621]], "relaxed_in": "r²SCAN", "before_relaxation": {"source": "a calculated one from the Alexandria database", "space_group": "Fddd", "origin_choice": 2, "cell": {"a": 5.304, "b": 7.641, "c": 15.818}, "sites": [["Fe", "8a", 0.125, 0.125, 0.125], ["Pt", "16g", 0.125, 0.125, 0.2961], ["Cu", "8b", 0.125, 0.125, 0.625], ["Cu", "16g", 0.125, 0.125, 0.461]]}}, "values": {"formation_energy_eV_per_atom": -0.168, "energy_above_hull_meV_per_atom": 55, "cohesive_energy_eV_per_atom": 4.79, "band_gap_eV": 0.0, "states_at_fermi_level_per_eV_per_atom": 0.51, "unenhanced_sommerfeld_coefficient_mJ_per_K2_per_mol_of_atoms": 1.21, "density_g_per_cm3": 13.52, "volume_Å3_per_atom": 13.04, "magnetic_order": "ferromagnetic", "kind_of_order_is_decided_in_this_method": true, "net_moment_μB_per_formula_unit": 3.5, "formation_energy_with_spin_orbit_eV_per_atom": -0.158, "band_gap_with_spin_orbit_eV": 0.0, "states_at_fermi_level_with_spin_orbit_per_eV_per_atom": 0.51, "dimensions_of_bonding": 3, "is_polar": false, "nearest_neighbours_Å": {"Cu–Cu": 2.56, "Pt–Cu": 2.59, "Fe–Pt": 2.61}, "neighbours": {"Fe": "6 Pt (4 at 2.61 and 2 at 2.70 Å) and 6 Cu (2 at 2.64 and 4 at 2.68 Å) [cuboctahedron]", "Pt": "7 Cu at 2.59 to 2.66 Å, 3 Fe (2 at 2.61 and 1 at 2.70 Å) and 2 Pt at 2.74 Å [cuboctahedron]", "Cu1": "6 Cu (2 at 2.56 and 4 at 2.68 Å), 4 Pt at 2.61 Å and 2 Fe at 2.64 Å [cuboctahedron]", "Cu2": "5 Cu (1 at 2.56, 2 at 2.59 and 2 at 2.68 Å), 5 Pt (1 at 2.59, 2 at 2.64 and 2 at 2.66 Å) and 2 Fe at 2.68 Å [cuboctahedron]"}, "lowest_mixture_of_other_formulas": [{"formula": "FePt2Cu", "space_group": "I4/mmm", "share_of_atoms": 0.542, "formation_energy_eV_per_atom": -0.327, "structure_is_from": "OQMD"}, {"formula": "PtCu7", "space_group": "Fm-3m", "share_of_atoms": 0.417, "formation_energy_eV_per_atom": -0.088, "structure_is_from": "Alexandria"}, {"formula": "Fe3Pt", "space_group": "Pm-3n", "share_of_atoms": 0.042, "formation_energy_eV_per_atom": -0.207, "structure_is_from": "Alexandria"}], "energy_above_that_mixture_meV_per_atom": 55}, "notes_on_the_results": {"notes": ["The Fe₃Pt in the mixture lies 52 meV per atom below a measured form, which is in space group Pm-3m (COD 1523353)."]}, "run_times": {"relaxation_and_ground_state": ["The learned potential PET-OMat, first guess at the structure, which DFT may not use (12 atoms): 11 s on 4 vCPUs (Intel Xeon).", "r²SCAN single point, 2 runs (12 atoms): 14 s (75 k-points, spin-polarised) and 22 s (288 k-points, light settings) on 4 vCPUs.", "r²SCAN single point, 12 runs (spin-polarised): from 10 s (12 atoms, 288 k-points, light settings) to 2.1 min (48 atoms, 192 k-points) on 16 vCPUs (AMD EPYC), summing to 8.6 min.", "r²SCAN relaxation, 4 runs (spin-polarised): from 22 s (12 atoms, 256 k-points, 5 steps) to 1.8 min (48 atoms, 72 k-points, 4 steps) on 16 vCPUs, summing to 4.6 min.", "r²SCAN single point with band energies (12 atoms, 768 k-points, bands at 229 k-points, spin-polarised): 44 s on 16 vCPUs (AMD EPYC).", "r²SCAN single point with density of states (12 atoms, 135 k-points, 1,080-point k-mesh for the density of states, spin-polarised): 16 s on 16 vCPUs (AMD EPYC).", "r²SCAN+SOC single point with density of states (12 atoms, 135 k-points, 1,080-point k-mesh for the density of states): 60 s on 16 vCPUs (AMD EPYC).", "Together these used 4.1 vCPU-hours."]}}